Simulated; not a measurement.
{"film": "amorphous HfAl₂O₅", "gas": "HBr", "bond": "Hf–O", "reaction": "Hf–O + HBr → Hf–Br + H–O", "method": "Plane-wave PAW DFT in VASP 6.6.1, at Γ, in fixed periodic cells with one molecule and no spin. The learned potential PET-MAD, with D3(BJ), proposed paths from each bond's roomiest sides, chose the bonds that DFT repeats, and chose the optimiser's steps. r²SCAN+rVV10 converged every minimum and saddle on its own forces at 400 eV, and relaxed down both sides of each saddle. Vibrations, and the energies that an outcome or a doubt quotes, are also at those settings. The other energies are single points at those structures, at 600 eV and with harder PAW datasets for most non-metals, in r²SCAN+rVV10, r²SCAN, rev-vdW-DF2 and PBE0-D3(BJ), of which the last three may prefer other structures. The top and the products were also tried as a triplet and with opposed spins, in r²SCAN+rVV10.", "cells": "The film is modelled by 6 periodic cells, with no surface, which were chosen from 8 for a low energy and a wide gap. First the learned potential PET-MAD-S 1.6 quenched them from the melt at a median of about 70 K/ps, with springs to keep hot anions from pairing. r²SCAN, in an earlier build of our DFT code, then aged each by keeping whichever of over 100 local disturbances lowered it, and r²SCAN+rVV10 relaxed it to zero stress. This record uses 3 of them, with their atoms relaxed again in VASP.", "atoms_in_a_cell": {"Al": 28, "Hf": 14, "O": 70}, "check_against_measurements": "These reactions missed our check against the literature, which is thin, and covers only H₂O and H₂ at Si–O, Ge–O, Si–Si and Si–N. With zero-point energies, r²SCAN+rVV10's lowest energies of reaction were 0.5 to 1.6 eV under four measured enthalpies, in silica, a sodium silicate and amorphous silicon, with one sign right. That mean error of 1.1 eV, or 530% of their size, misses both our first mark of 35% and the looser 0.3 eV that replaced it. Looking afterwards, we found each measured value between our lowest and typical ones, so these quickly made cells' most strained bonds are probably weaker than those that such measurements see. Only two of three measured orders were right, as H₂ came out harder to free from silicon than from its nitride. Two barriers met their mark of 25% on average, which says little: H₂'s release from silicon was 36% too high, and SiO₂'s typical barrier for H₂O matched a value that a model only extrapolates from the growth of cracks.", "known_errors": "In 14 such reactions of small molecules, all four functionals put the top too low against CCSD(T), by 0.16 to 0.23 eV on average (12 to 18%). So their agreement doesn't bound the error, and a rate may be 10³ to 10⁴ times too high at 25 °C, though tunnelling would raise the true one. Their energies of reaction were 0.03 to 0.05 eV off (4 to 8%). At 26 bonds in films, none of them a sulphide or selenide, our second DFT code agreed in r²SCAN+rVV10 to about 0.01 eV (1 to 2%). So did a 2×2×2 mesh, but for In₂O₃ and silicon's Si–Si, where it was 0.05 to 0.08 eV higher (3 to 13%). The search can miss the molecule's lowest pose near a bond, which leaves a barrier too low. The rest is by the learned potential. In a cell twice as wide, tops moved by 0.05 eV on average (3%) and products by 0.08 eV (13%), mostly down. The choice of random bonds leaves a typical value unsure by about 0.2 eV (11% of a top, and 27% of an energy of reaction), and a lowest value depends on these cells' few most strained bonds. The search is less sure in a film with a metal. In three of six such cases, twice the effort found a top or products 0.3 to 0.4 eV lower (about half the lowest values' mean size). It moved medians by up to 0.4 eV (45% of their mean size) for H₂O, and by up to 1.9 eV (160%) for HBr in Al₂O₃, so a large molecule's typical values in a dense film mean little.", "definitions": "The molecule H–Y splits across one of the film's bonds M–X, to give M–Y and X–H. Here M is Hf, X is O, and Y is the molecule's Br. At a metal, Y usually ends among several cations, of which M is only one and needn't be the nearest, so a film's different bonds can give much the same products. Energies over the free gas include the strain of making room in a cell of fixed volume, which a surface would spare, and which can outweigh the bonds' own energies in a dense film or for a large molecule. The molecule reacts alone, inside the film. A second molecule, a surface, a charge or a radical can lower the barrier greatly. Other reactions, as where H goes to an atom that isn't bonded to M, weren't searched, and may be easier or end lower. These products too may lie lower once they have moved further apart. The top is the path's highest saddle, and the barrier counts from the lowest minimum found before it, which is usually the intact molecule near the bond or bound to M. Its way through the film to that minimum isn't included, and may be the slower step. The potential also proposed other forms of the molecule and of the products near the path's two ends, and the ways between those and the path weren't followed. The energy of reaction is that of the products' lowest form found. Where the film relaxed lower once the gas was taken away, energies count from that. Rates are for one bond, by harmonic transition-state theory, with no tunnelling or back reaction. Only the molecule, M, X and X's own H vibrate, none more softly than 60 cm⁻¹. A prefactor goes with the barrier as given, and so holds the zero-point term. The rate at 1 bar is the rate once there times the chance that a molecule is there, in equilibrium with an ideal gas, and free energies have each gas at 1 bar. The film needn't last at these temperatures.", "search": "The cells have 273 such bonds. The potential searched 24 at random, and 24 more whose tops or products were their cell's lowest in a quicker look at the rest. At the random ones it found the molecule falling apart once it was put there at 10, the molecule splitting at another bond first at 9, a saddle at 2, products that didn't last at 1, other bonds reacting too or instead at 1 and no path at 1. Those counts aren't DFT's.", "summary_eV": {"the lowest top over the free gas": {"note": "Of the 5 bonds studied, the molecule falls apart with no barrier once it's put there at 2, falls apart from a start with the bond already open at 2 and splits at another bond first at 1. The lowest start from which it falls apart lies about 1.1 eV over the free gas, in r²SCAN+rVV10. By the potential, the molecule splits at another bond first at 9 of 24 random bonds, so it may have easier ways to react."}, "the barrier at the bond with the lowest top": {"note": "Of the 5 bonds studied, the molecule falls apart with no barrier once it's put there at 2, falls apart from a start with the bond already open at 2 and splits at another bond first at 1. By the potential, the molecule splits at another bond first at 9 of 24 random bonds, so it may have easier ways to react."}, "the lowest energy of reaction": {"r²SCAN+rVV10": 0.01, "r²SCAN": 0.49, "rev-vdW-DF2": 0.18, "PBE0-D3(BJ)": -0.13, "note": "A rearrangement of the film's own is taken out of it."}, "a typical top over the free gas": {"note": "Of the 3 typical bonds studied, the molecule falls apart with no barrier once it's put there at 1, falls apart from a start with the bond already open at 1 and splits at another bond first at 1."}, "a typical barrier": {"note": "None is given at a metal, where it would mostly measure dragging a bound molecule from another cation to a crowded bond."}, "a typical energy of reaction": {"r²SCAN+rVV10": 2.84, "r²SCAN": 3.29, "rev-vdW-DF2": 2.99, "PBE0-D3(BJ)": 2.52, "note": "It's over 3 bonds. The potential found a path of this reaction's own at only 12 of 24 random bonds. A rearrangement of the film's own is taken out of it. M and X stay bonded at 2 of them. A doubt at one of them: With the gas taken from the path's start, the film relaxes to a form 1.53 eV over its first, so energies over the bare film may be too high by as much."}}, "methods_agree_on": {"the sign of the lowest energy of reaction": false, "the sign of a typical energy of reaction": true, "the order of their energies of reaction": true}, "bonds": [{"cell": 1, "atoms_M_and_X": [29, 99], "chosen_for": "being typical", "outcome": "Once put beside the bond, the molecule falls apart with no barrier. It was let go from a structure that the potential had relaxed with the molecule held together, which is no minimum, and which r²SCAN+rVV10 at 400 eV puts about 5.3 eV over the free gas. M and X stay bonded in the products.", "over_the_free_gas_and_the_bare_film_eV": {"products": {"r²SCAN+rVV10": 2.81, "r²SCAN": 3.27, "rev-vdW-DF2": 2.9, "PBE0-D3(BJ)": 2.53}}, "r²SCAN+rVV10": {"zero-point_energies_to_add_eV": {"products": 0.17}, "bare_film": {"M's_neighbours_Å": "O 2.06, O 2.09, O 2.11, O 2.12, O 2.24, O 2.25, O 2.37", "X's_neighbours_Å": "Al 1.79, Al 1.81, Hf 2.11", "angles_at_X_from_M_degrees": [100, 101], "distances_Å": {"M–X": 2.11}, "Bader_charges": {"M": 2.63, "X": -1.53}, "gap_at_Γ_eV": {"r²SCAN+rVV10": 4.63, "PBE0-D3(BJ)": 6.57}}, "products": {"distances_Å": {"M–X": 2.46, "M–Y": 2.64, "Y–H": 2.67, "X–H": 0.98}, "Bader_charges": {"M": 2.59, "X": -1.49, "Y": -0.71, "H": 0.64}, "Y's_neighbours_Å": "Al 2.56, Hf 2.64, Al 2.67, Hf 2.75", "other_bonds_changed": {"made": {"Al–Br(Y)": 2, "Al–O": 4, "Hf–O": 1, "Hf–Br(Y)": 1}, "parted": {"Al–O": 6, "Hf(M)–O": 1, "Hf–O": 2}}, "gap_at_Γ_eV": {"r²SCAN+rVV10": 4.42, "PBE0-D3(BJ)": 6.36}}, "atoms_about_M_in_the_products_Å": "Hf(M) 0.00 0.00 0.00; O -1.72 0.56 0.79; O 1.07 0.32 1.74; O -0.21 -1.88 0.85; O -0.34 1.54 -1.47; O -0.94 -1.36 -1.50; O(X) 1.89 1.55 -0.31; Br(Y) 1.99 -1.36 -1.10; H(H) 2.31 1.29 -1.16; Al 2.57 1.24 1.44; Al 0.66 3.02 -0.83; O 0.26 3.29 0.86; Al 0.21 1.22 -3.19; Al 0.22 -2.45 -2.59; Hf 1.28 -3.37 0.64; O 2.85 -2.04 1.43; O 1.93 0.91 -3.17; O 0.79 -1.37 -3.82; O 2.48 2.81 2.21; O 4.30 1.04 1.23; O 1.88 4.07 -1.65; O 4.84 -0.71 -0.48; O 1.62 -3.68 -2.82; Al 4.42 -1.08 -2.16; O 4.45 0.75 -2.28; Al 4.92 1.11 -0.52; O 3.45 -1.54 -3.58; O 4.39 2.89 -0.65", "rates": {"25 °C": {"free_energy_of_reaction_eV": 3.46}, "400 °C": {"free_energy_of_reaction_eV": 4.09}, "900 °C": {"free_energy_of_reaction_eV": 4.91}}}, "doubts": ["Some of these results are doubtful; see the notes after them."], "notes_on_the_results": {"doubts": ["With the gas taken from the path's start, the film relaxes to a form 1.53 eV over its first, so energies over the bare film may be too high by as much."]}}, {"cell": 1, "atoms_M_and_X": [32, 55], "chosen_for": "being typical", "outcome": "With the bond already open, the molecule falls apart. It was let go from a structure that the potential had relaxed with the molecule held together, which is no minimum, and which r²SCAN+rVV10 at 400 eV puts about 3.9 eV over the free gas. With the molecule's atoms taken from the products, the film relaxes 0.77 eV under this bond's reference, so their energy counts from that film. The steps' energies, and any difference from the path's start or end, don't allow for that.", "over_the_free_gas_and_the_bare_film_eV": {"products": {"r²SCAN+rVV10": 3.22, "r²SCAN": 3.68, "rev-vdW-DF2": 3.17, "PBE0-D3(BJ)": 2.9}}, "r²SCAN+rVV10": {"zero-point_energies_to_add_eV": {"products": 0.17}, "film_relaxed_lower_by_eV": 0.41, "bare_film": {"M's_neighbours_Å": "O 1.86, O 2.03, O 2.12, O 2.13, O 2.26, O 2.29", "X's_neighbours_Å": "Al 1.74, Al 1.82, Al 1.83", "angles_at_X_from_M_degrees": [74, 77, 136], "distances_Å": {"M–X": 2.96}, "Bader_charges": {"M": 2.56, "X": -1.66}, "gap_at_Γ_eV": {"r²SCAN+rVV10": 4.75, "PBE0-D3(BJ)": 6.62}}, "products": {"distances_Å": {"M–X": 3.47, "M–Y": 2.66, "Y–H": 2.15, "X–H": 1.0}, "Bader_charges": {"M": 2.54, "X": -1.53, "Y": -0.68, "H": 0.6}, "Y's_neighbours_Å": "Al 2.59, Hf 2.66, Hf 2.85, Al 2.91, Al 3.08", "other_bonds_changed": {"made": {"Al–O": 4, "Al–Br(Y)": 1, "Hf–O": 3, "Hf–Br(Y)": 1}, "parted": {"Al–O": 8, "Hf(M)–O": 1, "Hf–O": 1}}, "gap_at_Γ_eV": {"r²SCAN+rVV10": 3.62, "PBE0-D3(BJ)": 5.39}}, "atoms_about_M_in_the_products_Å": "Hf(M) 0.00 0.00 0.00; O 0.21 -1.57 -1.03; O -0.41 1.25 -1.50; O 1.75 0.26 0.92; O -0.47 -0.89 1.97; O -0.09 1.84 1.58; Br(Y) -2.58 -0.65 -0.11; H(H) -2.63 1.50 -0.04; Al -1.70 2.62 1.48; O(X) -2.44 2.46 -0.23; O -2.72 1.06 1.92; Al -1.97 1.96 -2.13; Al -2.41 -0.70 2.48; O -2.84 0.42 -2.65; O -2.72 -2.40 -2.00; O -0.58 4.15 1.00; Hf -4.69 0.73 1.23; O -4.31 -1.06 2.25; O -4.86 1.42 -0.74; O -3.51 2.90 -2.42; Al -4.39 -2.47 -1.46; Al -4.23 3.12 -0.64; O -4.83 2.84 1.20", "rates": {"25 °C": {"free_energy_of_reaction_eV": 3.87}, "400 °C": {"free_energy_of_reaction_eV": 4.51}, "900 °C": {"free_energy_of_reaction_eV": 5.35}}}}, {"cell": 1, "atoms_M_and_X": [41, 85], "chosen_for": "being typical", "outcome": "By DFT, the molecule splits at another bond first, so only these products are given, as DFT relaxed them from the potential's. M and X stay bonded in the products.", "over_the_free_gas_and_the_bare_film_eV": {"products": {"r²SCAN+rVV10": 2.49, "r²SCAN": 2.91, "rev-vdW-DF2": 2.92, "PBE0-D3(BJ)": 2.12}}, "r²SCAN+rVV10": {"zero-point_energies_to_add_eV": {"products": 0.16}, "bare_film": {"M's_neighbours_Å": "O 2.03, O 2.07, O 2.10, O 2.10, O 2.14, O 2.31, O 2.53", "X's_neighbours_Å": "Al 1.73, Hf 2.02, Hf 2.07", "angles_at_X_from_M_degrees": [109, 114], "distances_Å": {"M–X": 2.07}, "Bader_charges": {"M": 2.65, "X": -1.41}, "gap_at_Γ_eV": {"r²SCAN+rVV10": 4.63, "PBE0-D3(BJ)": 6.57}}, "products": {"distances_Å": {"M–X": 2.32, "M–Y": 2.75, "Y–H": 2.24, "X–H": 0.98}, "Bader_charges": {"M": 2.61, "X": -1.43, "Y": -0.62, "H": 0.66}, "Y's_neighbours_Å": "Hf 2.61, Hf 2.75, Hf 2.78", "other_bonds_changed": {"made": {"Hf–O": 3, "Hf–Br(Y)": 2}, "parted": {"Al–O": 2, "Hf–O": 2, "Hf(M)–O": 1}}, "gap_at_Γ_eV": {"r²SCAN+rVV10": 3.94, "PBE0-D3(BJ)": 5.78}}, "atoms_about_M_in_the_products_Å": "Hf(M) 0.00 0.00 0.00; O 0.27 1.77 0.88; O 1.86 -0.38 -0.69; O -0.39 0.62 -1.92; O 1.03 -0.65 1.71; O(X) -2.26 0.38 -0.29; O -1.42 0.12 1.98; Br(Y) -1.39 -2.01 -1.26; H(H) -2.78 -0.38 -0.61; Al -2.83 0.98 1.29; O -1.58 -2.65 1.60; Hf -2.28 1.66 -2.09; O 1.12 -3.22 -1.29; O -2.29 2.60 1.53; O -3.41 0.09 -2.85; O -3.83 2.23 -0.79; O -1.14 -1.56 -4.17; Hf 0.11 -3.35 -3.18; Hf -2.70 -3.78 0.16; O -4.52 0.63 1.38; O -3.11 -3.91 -1.88", "rates": {"25 °C": {"free_energy_of_reaction_eV": 3.13}, "400 °C": {"free_energy_of_reaction_eV": 3.75}, "900 °C": {"free_energy_of_reaction_eV": 4.56}}}}, {"cell": 2, "atoms_M_and_X": [30, 75], "chosen_for": "a low top", "outcome": "Once put beside the bond, the molecule falls apart with no barrier. It was let go from a structure that the potential had relaxed with the molecule held together, which is no minimum, and which r²SCAN+rVV10 at 400 eV puts about 2.3 eV over the free gas. M and X stay bonded in the products.", "over_the_free_gas_and_the_bare_film_eV": {"products": {"r²SCAN+rVV10": 1.15, "r²SCAN": 1.62, "rev-vdW-DF2": 1.29, "PBE0-D3(BJ)": 0.93}}, "r²SCAN+rVV10": {"zero-point_energies_to_add_eV": {"products": 0.18}, "bare_film": {"M's_neighbours_Å": "O 2.08, O 2.09, O 2.11, O 2.11, O 2.16, O 2.17, O 2.24", "X's_neighbours_Å": "Hf 2.08, Hf 2.11, Hf 2.22, Al 2.28", "angles_at_X_from_M_degrees": [93, 105, 150], "distances_Å": {"M–X": 2.11}, "Bader_charges": {"M": 2.62, "X": -1.36}, "gap_at_Γ_eV": {"r²SCAN+rVV10": 4.72, "PBE0-D3(BJ)": 6.58}}, "products": {"distances_Å": {"M–X": 2.24, "M–Y": 2.85, "Y–H": 2.05, "X–H": 0.99}, "Bader_charges": {"M": 2.6, "X": -1.34, "Y": -0.61, "H": 0.6}, "Y's_neighbours_Å": "Hf 2.71, Hf 2.73, Hf 2.85", "other_bonds_changed": {"made": {"Al–O": 1, "Hf–Br(Y)": 2}}, "gap_at_Γ_eV": {"r²SCAN+rVV10": 4.41, "PBE0-D3(BJ)": 6.26}}, "atoms_about_M_in_the_products_Å": "Hf(M) 0.00 0.00 0.00; O -0.92 -0.59 1.73; O -1.18 1.67 -0.44; O -0.59 -0.23 -2.02; O 1.14 1.73 0.45; O 1.59 -0.51 1.31; O(X) 0.84 -1.96 -0.68; O -1.75 -1.64 -0.40; H(H) 1.45 -1.47 -1.29; Br(Y) 2.33 0.35 -1.61; Al -1.43 1.27 -2.14; Hf -0.81 -2.45 -2.09; O 0.48 -2.70 1.90; Hf 2.19 -2.70 0.81; Hf 2.23 2.97 -0.84; O 0.93 -1.97 -3.34; O 3.75 -1.51 0.60; O -0.79 -4.14 -0.32; Hf 2.05 -0.52 -4.16; Al 2.17 -3.21 -2.70; O 2.93 -3.59 -0.98; O 0.61 -4.12 -2.40; O 3.36 -1.88 -3.15; O 3.89 2.37 -2.19", "rates": {"25 °C": {"free_energy_of_reaction_eV": 1.81}, "400 °C": {"free_energy_of_reaction_eV": 2.44}, "900 °C": {"free_energy_of_reaction_eV": 3.27}}}}, {"cell": 2, "atoms_M_and_X": [41, 82], "chosen_for": "a low top and low products", "outcome": "With the bond already open, the molecule falls apart. It was let go from a structure that the potential had relaxed with the molecule held together, which is no minimum, and which r²SCAN+rVV10 at 400 eV puts about 1.1 eV over the free gas. By its atoms' positions, the film at the products is in another of this cell's known forms, which with no gas lies 0.24 eV under this bond's reference, so that energy counts from that form. The steps' energies, and any difference from the path's start or end, don't allow for that.", "over_the_free_gas_and_the_bare_film_eV": {"products": {"r²SCAN+rVV10": 0.01, "r²SCAN": 0.49, "rev-vdW-DF2": 0.18, "PBE0-D3(BJ)": -0.13}}, "r²SCAN+rVV10": {"zero-point_energies_to_add_eV": {"products": 0.18}, "bare_film": {"M's_neighbours_Å": "O 1.99, O 2.04, O 2.06, O 2.15, O 2.17, O 2.21, O 2.30", "X's_neighbours_Å": "Hf 2.04, Hf 2.07, Hf 2.24", "angles_at_X_from_M_degrees": [99, 111], "distances_Å": {"M–X": 2.04}, "Bader_charges": {"M": 2.61, "X": -1.31}, "gap_at_Γ_eV": {"r²SCAN+rVV10": 4.72, "PBE0-D3(BJ)": 6.58}}, "products": {"distances_Å": {"M–X": 3.86, "M–Y": 2.78, "Y–H": 2.0, "X–H": 0.99}, "Bader_charges": {"M": 2.58, "X": -1.43, "Y": -0.65, "H": 0.62}, "Y's_neighbours_Å": "Hf 2.78, Al 2.84, Hf 2.88, Hf 3.37, Hf 3.38", "other_bonds_changed": {"made": {"Al–Br(Y)": 1, "Al–O(X)": 1, "Hf–O": 3, "Hf–Br(Y)": 1}, "parted": {"Hf–O": 4}}, "gap_at_Γ_eV": {"r²SCAN+rVV10": 4.36, "PBE0-D3(BJ)": 6.17}}, "atoms_about_M_in_the_products_Å": "Hf(M) 0.00 0.00 0.00; O 1.84 0.09 0.77; O 0.55 -1.26 -1.56; O 0.16 2.09 -0.11; O 0.07 -1.34 1.63; O -1.60 0.70 1.27; O -1.71 -1.42 -0.27; Br(Y) -1.73 0.93 -1.96; O 2.14 0.89 -1.73; Hf 0.69 0.22 -3.35; Hf 1.81 2.81 -1.14; H(H) -0.54 2.39 -2.64; O(X) 0.40 2.50 -2.91; O -0.97 -1.18 -3.73; O -4.06 0.00 -0.82; O -1.76 4.15 -0.84; Al -4.29 1.73 -1.02; O -0.54 0.97 -4.86; O 0.88 4.73 -1.56; O 2.27 0.84 -4.47; Al 0.53 4.27 -3.25; O -3.97 2.70 -2.49; O 2.56 3.63 -3.17; O -1.29 4.59 -3.37", "rates": {"25 °C": {"free_energy_of_reaction_eV": 0.67}, "400 °C": {"free_energy_of_reaction_eV": 1.31}, "900 °C": {"free_energy_of_reaction_eV": 2.13}}}}], "run_times": ["r²SCAN+rVV10 relaxation of the film alone, in VASP, 3 runs (112 atoms): 220 to 332 s each on 16 vCPUs (AMD EPYC).", "a search for the reaction's paths with the learned potential PET-MAD and D3(BJ), 3 runs (114 atoms): 5,038 to 5,566 s each on 8 vCPUs (AMD EPYC, Intel Xeon).", "r²SCAN+rVV10 search for the saddle and its two sides, in VASP, with the learned potential PET-MAD choosing the steps, 5 runs (114 atoms): 435 to 1,588 s each on 16 vCPUs (AMD EPYC, Intel Xeon).", "r²SCAN+rVV10 relaxation of the products, in VASP, with the learned potential PET-MAD choosing the steps, 5 runs (114 atoms): 239 to 651 s each on 16 vCPUs (AMD EPYC, Intel Xeon).", "r²SCAN+rVV10 relaxation of the film once the gas is taken out, in VASP, with the learned potential PET-MAD choosing the steps, 6 runs (112 atoms): 445 to 1,688 s each on 16 vCPUs (AMD EPYC, Intel Xeon).", "single points in r²SCAN+rVV10, then rev-vdW-DF2, then r²SCAN, then PBE0-D3(BJ), in VASP, 11 runs (2 to 114 atoms): 338 to 2,920 s each on 16 vCPUs (AMD EPYC, Intel Xeon).", "r²SCAN+rVV10 vibrations of the reacting atoms, by finite differences, in VASP, 10 runs (112 to 114 atoms): 654 to 1,955 s each on 16 vCPUs (AMD EPYC, Intel Xeon).", "r²SCAN+rVV10 single points with no spin, opposed spins and as a triplet, in VASP, 5 runs (114 atoms): 568 to 1,509 s each on 16 vCPUs (AMD EPYC, Intel Xeon).", "r²SCAN+rVV10 relaxation and vibrations of the free gas, in VASP (2 atoms): 370 s on 16 vCPUs (AMD EPYC)."]}